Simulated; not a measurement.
{"formula": "ZnO", "space_group": "P6_3mc", "property": "the electronic and static permittivities, Born charges and optical vibrations at Γ", "method": {"name": "the dielectric response, starting from the crystal as relaxed in r²SCAN0", "program": "our DFT code", "run_in": "r²SCAN0", "as_run": ["Our DFT code calculated the response to a field and the vibrations at Γ by perturbation theory in r²SCAN0, for the relaxed crystal."], "by_quantity": ["birefringence: r²SCAN0, of the electrons alone, at long wavelengths; in size", "refractive index: r²SCAN0, of the electrons alone, at long wavelengths"], "in_general": "Perturbation theory gives the electronic permittivity and, except in most magnets, the Born charges. Where it can't take the ground state's functional, another stands in. Harmonic vibrations give the ions' part. Against measurements, r²SCAN's electronic permittivity was typically 5% off (HSE06's 2%), at worst 31% high or 66% low, and the top frequency 3%. Across 120 crystals, r²SCAN's static permittivity was typically 4% off below 20, and 21% above. Our DFT code gives the electrons' response and force constants. A repeat uses VASP. Our own scripts take slopes where runs give only forces or Berry phases, impose symmetry and sum rules, find the modes, and apply Gonze and Lee's formulas."}, "notes": ["Our DFT code calculated the response to a field and the vibrations at Γ by perturbation theory in r²SCAN0, for the relaxed crystal."], "values": {"electronic_permittivity": 3.53, "static_permittivity": 7.8, "refractive_index": 1.879, "birefringence": 0.015, "lowest_optical_vibration_at_Γ_in_cm⁻¹": 100, "highest_vibration_at_Γ_without_the_longitudinal_shift_in_cm⁻¹": 572, "highest_vibration_at_Γ_with_the_longitudinal_shift_in_cm⁻¹": 611}, "structure": {"cell": {"a": 3.224, "c": 5.174}, "sites": [["Zn", "2b", "1/3", "2/3", 0], ["O", "2b", "1/3", "2/3", 0.3807]], "relaxed_in": "r²SCAN0", "starting_structure": "a measured one from the Crystallography Open Database"}, "notes_on_the_results": {"notes": ["Electronic permittivity ε∞, with the ions held: 3.51 in the plane of a and b and 3.57 along c, with a mean of 3.53. Well below the gap and above the vibrations, the mean gives a refractive index of 1.879, and the birefringence is 0.015, with the higher index for a field along c.", "Born charges in e, as means over directions: Zn +2.07, O −2.07. For a shift and a field along c they are +2.10 and −2.10.", "Static permittivity, with the ions free and the cell held: 7.50 in the plane of a and b and 8.31 along c, with a mean of 7.77. Of the 4.24 that the ions add to the mean, 2.66 comes from the vibration at 418 cm⁻¹ (kinetic energy 80% O and 20% Zn) and 1.58 from that at 392 cm⁻¹ (80% O and 20% Zn). The polar vibrations' mean frequency, weighted by what each adds and taken over inverse squares, is 408 cm⁻¹.", "Optical vibrations at Γ, without the longitudinal shift, in cm⁻¹: 100 (×2), 271, 392*, 418* (×2), 448 (×2), 572. Those marked * are infrared-active. The lowest one's kinetic energy is 86% Zn and 14% O, and the highest one's 99% O. With the field that a long polar wave brings, the highest frequency in any direction is 611 cm⁻¹, and that vibration's kinetic energy is 80% O and 20% Zn."]}, "run_times": {"this_calculation": ["Our DFT code, r²SCAN0 DFPT Γ-point phonons with their ground state (4 atoms, 600 k-points): 2.5 min on 16 vCPUs (Intel Xeon).", "Our DFT code, r²SCAN0 single point (4 atoms, 245 k-points): 10 s on 16 vCPUs (Intel Xeon).", "Our DFT code, r²SCAN0 DFPT permittivity and Born charges with their ground state (4 atoms, 245 k-points): 2.4 min on 16 vCPUs (Intel Xeon).", "Together these used 81 vCPU-minutes."]}}